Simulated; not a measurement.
{"formula": "HfTiMoZn", "space_group": "P4mm", "property": "Bader charges", "method": {"name": "r²SCAN, with Bader's analysis of the density", "program": "our DFT code", "known_error": "In our tests on over 100 crystals, our DFT code's and VASP's mean charges of an element differed by 0.01 e in the median, and by about 0.3 e at most, in perchlorates, where our DFT code's match a calculation with all the electrons."}, "notes": ["A Bader charge is not an oxidation state: in a salt it's usually smaller, and in an alloy it also counts how the atoms share the space.", "Our own script averages the atoms' charges, and gives any maximum of the density on a bond between two like atoms of a non-metal or metalloid to those atoms.", "Electrons between the atoms, as in an electride, count as an atom's unless the density has a maximum there.", "The values leave out spin–orbit coupling."], "structure": {"cell": {"a": 3.29, "c": 6.266}, "sites": [["Hf", "1a", 0, 0, 0], ["Ti", "1a", 0, 0, 0.4784], ["Mo", "1b", 0.5, 0.5, 0.2551], ["Zn", "1b", 0.5, 0.5, 0.7224]], "relaxed_in": "r²SCAN", "starting_structure": "a calculated one from the Alexandria database"}, "values": {"mean_charges_e": {"Hf": 1.09, "Ti": 1.13, "Mo": -1.24, "Zn": -0.98}, "mean_basin_volumes_Å3": {"Hf": 15.6, "Ti": 11.3, "Mo": 21.6, "Zn": 19.3}}, "ground_state": {"method": "r²SCAN", "program": "our DFT code", "energy_above_hull_meV_per_atom": 14, "magnetic_order": "none"}, "run_times": {"this_property": ["Our DFT code, r²SCAN single point with Bader charges (4 atoms, 3,150 k-points): 29 s on 4 vCPUs (AMD EPYC)."]}}